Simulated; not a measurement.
{"formula": "Ba4UPu3O12", "space_group": "P-1", "property": "electric field gradients and quadrupole couplings", "method": {"name": "r²SCAN+U (U = 1 eV on uranium and 1 eV on Pu)", "program": "dft", "known_error": "In our tests on 74 crystals, none a known magnet or with a U, 83 quadrupole couplings lay typically 10% from the measured ones, but small ones can be far off, and in four salts with nearly degenerate d orbitals Fe's Mössbauer splittings were mostly 1.6 to 3 times too large."}, "notes": ["The gradients are for atoms at rest. Vzz is the tensor's principal value of largest size. A coupling is the size of eQVzz/h, for the isotope's tabulated quadrupole moment Q (Stone, IAEA, INDC(NDS)-0833, 2021). A site's number counts its element's sites in the structure's order.", "Spin–orbit coupling is left out, which can move the gradients at and beside U and Pu. In our tests it moved some heavy elements' by next to nothing, and Bi's in Bi₂Se₃ by over half.", "The gradients are those of the magnetic state, whose order, uneven filling of the orbitals or slight distortion can give a site a gradient or an asymmetry that the structure's symmetry forbids. Where it makes a site's atoms differ, the largest is given. An NQR line leaves out the hyperfine field of that order, which would split it.", "The remaining notes are on the crystal's structure and ground state.", "The ground state's moments on uranium and plutonium are the spins alone, without the orbital moments that spin–orbit coupling brings. The real moments on uranium and plutonium, and their order, may be quite different, or they may vanish.", "In our tests on UO₂, CeO₂ and CeF₃, the gap in r²SCAN+U was about 1 to 3 eV too narrow (against the measured gaps in Chen and Kaltsoyannis, J. Phys. Chem. C 126, 11426, 2022; Lukens et al., Chemical Science, 2023; and Itoh et al., Journal of Luminescence, 2009).", "With spin–orbit coupling a gap in r²SCAN+U is usually too narrow, so it needn't be nearer the real one than the gap without.", "r²SCAN+U can choose the wrong magnetic order, or give one to a crystal that really has none.", "With a U, an order of the f orbitals can distort a crystal far more than it really does."], "caution": "Some of these results are doubtful; see the notes after them.", "structure": {"cell": {"a": 7.616, "b": 7.632, "c": 7.633, "alpha": 108.17, "beta": 110.02, "gamma": 110.16}, "sites": [["Ba", "1a", 0, 0, 0], ["Ba", "1e", 0.5, 0.5, 0], ["Ba", "1f", 0.5, 0, 0.5], ["Ba", "1g", 0, 0.5, 0.5], ["U", "1b", 0, 0, 0.5], ["Pu", "1c", 0, 0.5, 0], ["Pu", "1d", 0.5, 0, 0], ["Pu", "1h", 0.5, 0.5, 0.5], ["O", "2i", 0.0121, 0.7646, 0.2616], ["O", "2i", 0.1849, 0.4385, 0.2373], ["O", "2i", 0.1889, 0.9484, 0.7443], ["O", "2i", 0.2916, 0.2441, 0.5605], ["O", "2i", 0.3092, 0.7494, 0.0555], ["O", "2i", 0.4967, 0.7589, 0.7494]], "relaxed_in": "r²SCAN+U (U = 1 eV on uranium and 1 eV on Pu)", "starting_structure": "a calculated one from the Alexandria database"}, "values": {"sites": {"Ba1": {"Vzz_1e21_V_per_m2": 15.0, "asymmetry": 0.52, "isotope": "137Ba", "quadrupole_coupling_size_MHz": 85.5, "highest_NQR_line_MHz": 44.6}, "Ba2": {"Vzz_1e21_V_per_m2": 16.8, "asymmetry": 0.6, "isotope": "137Ba", "quadrupole_coupling_size_MHz": 95.8, "highest_NQR_line_MHz": 50.7}, "Ba3": {"Vzz_1e21_V_per_m2": 11.9, "asymmetry": 0.47, "isotope": "137Ba", "quadrupole_coupling_size_MHz": 67.9, "highest_NQR_line_MHz": 35.2}, "Ba4": {"Vzz_1e21_V_per_m2": 13.7, "asymmetry": 0.43, "isotope": "137Ba", "quadrupole_coupling_size_MHz": 78.4, "highest_NQR_line_MHz": 40.4}, "U": {"Vzz_1e21_V_per_m2": null}, "Pu1": {"Vzz_1e21_V_per_m2": null}, "Pu2": {"Vzz_1e21_V_per_m2": null}, "Pu3": {"Vzz_1e21_V_per_m2": null}, "O1": {"Vzz_1e21_V_per_m2": -0.7, "asymmetry": 0.26, "Vzz_axis": "towards a neighbouring Pu", "isotope": "17O", "quadrupole_coupling_size_MHz": 0.433, "highest_NQR_line_MHz": 0.128}, "O2": {"Vzz_1e21_V_per_m2": 0.84, "asymmetry": 0.75, "Vzz_axis": "at 88° to its shortest bond (to Pu)", "isotope": "17O", "quadrupole_coupling_size_MHz": 0.518, "highest_NQR_line_MHz": 0.143}, "O3": {"Vzz_1e21_V_per_m2": -0.45, "asymmetry": 0.39, "Vzz_axis": "at 57° to its shortest bond (to U)", "isotope": "17O", "quadrupole_coupling_size_MHz": 0.278, "highest_NQR_line_MHz": 0.081}, "O4": {"Vzz_1e21_V_per_m2": 0.54, "asymmetry": 0.53, "Vzz_axis": "at 86° to its shortest bond (to U)", "isotope": "17O", "quadrupole_coupling_size_MHz": 0.331, "highest_NQR_line_MHz": 0.095}, "O5": {"Vzz_1e21_V_per_m2": -0.7, "asymmetry": 0.24, "Vzz_axis": "at 49° to its shortest bond (to Pu)", "isotope": "17O", "quadrupole_coupling_size_MHz": 0.433, "highest_NQR_line_MHz": 0.128}, "O6": {"Vzz_1e21_V_per_m2": -1.67, "asymmetry": 0.46, "Vzz_axis": "towards a neighbouring Pu", "isotope": "17O", "quadrupole_coupling_size_MHz": 1.03, "highest_NQR_line_MHz": 0.298}}}, "ground_state": {"method": "r²SCAN+U", "program": "dft", "energy_above_hull_meV_per_atom": 17, "magnetic_order": "ferromagnetic", "kind_of_order_is_decided_in_this_method": false}, "notes_on_the_results": {"notes": ["In 10²¹ V/m², Vzz comes out as −6.14 (asymmetry 0.30) at U, +19.3 (asymmetry 0.81) at Pu1, −23.8 (asymmetry 0.92) at Pu2 and +11.7 (asymmetry 0.18) at Pu3. That isn't given as a value, since the f shell may be partly filled, and this calculation can't be relied on for which of its orbitals are filled.", "By Löwdin's projections, O1's p orbital along the axis of Vzz holds 1.59 electrons, and the two across it 1.64 each on average; O2's p orbital along the axis of Vzz holds 1.62 electrons, and the two across it 1.62 each on average; O6's p orbital along the axis of Vzz holds 1.61 electrons, and the two across it 1.63 each on average. These counts move charge from anions to cations, so they compare only between sites with like neighbours, and to about 0.03 electron. In our tests an imbalance of under 0.2 electron followed the gradient poorly.", "Where the asymmetry is near 1, Vzz's sign and axis say little.", "The remaining notes are on the crystal's structure and ground state.", "The crystal's relaxation moved far from the starting structure.", "The crystal's relaxation began in space group Im-3m with 20 atoms in the primitive cell, and didn't keep that symmetry.", "The magnetic order is undecided, since the lowest states are too close to rank with confidence.", "The electrons with a U may settle in several states, and this is the lowest that a search found in this cell."]}, "run_times": {"this_property": ["r²SCAN+U single point with electric field gradients (20 atoms, 150 k-points, spin-polarised): 5.1 min on 16 vCPUs (Intel Xeon).", "r²SCAN+U single point (20 atoms, 150 k-points, spin-polarised): 5.5 min on 16 vCPUs (Intel Xeon).", "Together these used 2.8 vCPU-hours."]}}